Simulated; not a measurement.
{"material": "amorphous Ba₁₀Te₉₀ oxide", "nominal_atomic_percent": {"Ba": 3.45, "O": 65.52, "Te": 31.03}, "how_its_cells_were_made": "The learned potential PET-MAD-S 1.6 cooled 6 melts of about 100 atoms (starting temperature 2700 to 3200 K) at 60 to 70 K/ps, with its pressure corrected to DFT's, to 45% of their starting temperature, and then to 300 K in a few ps. VASP, in r²SCAN+rVV10 without spin, then relaxed each glass's atoms and volume at 0 K. Springs kept the hot anions from pairing. So fast a quench leaves more disorder than a real glass has, and the composition may really crystallise or unmix.", "cell": "Number 5 of 6. One cell's values scatter about the glass's.", "atoms_in_the_cell": {"Ba": 3, "O": 65, "Te": 31}, "structure": {"method": "A learned potential's quench, last relaxed in r²SCAN+rVV10 by our DFT code.", "cubic_cell_side_angstrom": 11.848, "positions_angstrom": {"Ba": [[6.26, 0.52, 3.79], [0.39, 11.23, 11.82], [8.11, 6.41, 7.66]], "O": [[7.93, 2.5, 0.78], [11.49, 9.12, 10.36], [0.64, 5.34, 0.21], [1.68, 3.23, 5.79], [1.3, 1.48, 10.4], [1.61, 0.03, 5.66], [7.65, 0.05, 10.62], [10.76, 5.7, 2.65], [0.96, 2.37, 1.36], [4.22, 4.2, 4.99], [10.19, 7.0, 9.44], [8.52, 4.55, 5.57], [2.91, 6.71, 7.65], [2.82, 1.85, 8.04], [5.52, 7.83, 3.66], [8.5, 10.5, 6.58], [1.06, 7.43, 3.88], [5.87, 11.27, 6.19], [7.25, 5.8, 3.31], [10.04, 6.92, 0.23], [0.28, 9.76, 2.46], [8.32, 1.32, 5.19], [7.73, 7.33, 10.58], [2.92, 9.97, 0.04], [2.55, 0.35, 1.49], [5.5, 6.62, 8.43], [8.83, 4.83, 10.32], [3.27, 8.77, 2.68], [0.86, 6.07, 9.3], [3.29, 4.44, 0.75], [6.57, 3.24, 3.95], [9.81, 10.88, 1.53], [11.3, 3.06, 3.69], [6.59, 8.52, 6.49], [11.4, 0.3, 3.45], [9.99, 8.23, 2.79], [5.53, 9.46, 0.63], [5.14, 1.92, 1.53], [10.21, 1.19, 11.52], [2.93, 8.65, 5.69], [3.1, 2.88, 2.86], [7.59, 0.9, 8.04], [0.49, 6.6, 6.66], [3.91, 11.21, 4.27], [0.11, 9.18, 5.39], [10.04, 11.64, 9.01], [2.26, 10.8, 9.24], [0.17, 2.86, 8.31], [4.36, 9.15, 7.83], [2.6, 7.12, 0.87], [4.11, 1.63, 5.69], [7.43, 7.8, 1.57], [4.71, 0.06, 11.51], [6.04, 5.2, 11.0], [6.88, 11.84, 1.27], [10.36, 4.91, 8.04], [7.31, 9.92, 2.9], [8.96, 9.12, 8.81], [11.39, 1.57, 5.92], [6.59, 4.1, 8.39], [9.48, 2.55, 7.41], [2.56, 8.09, 9.91], [10.48, 3.59, 1.13], [9.95, 8.17, 6.6], [3.56, 5.95, 3.22]], "Te": [[7.83, 5.8, 11.63], [3.36, 3.2, 6.54], [11.3, 7.38, 5.32], [10.49, 10.38, 3.19], [8.17, 4.2, 3.77], [3.51, 11.59, 6.01], [5.23, 4.95, 9.25], [7.39, 7.87, 3.48], [6.24, 1.35, 0.04], [8.84, 1.1, 9.62], [10.05, 9.96, 7.5], [11.25, 7.27, 1.72], [7.72, 2.25, 6.64], [4.35, 7.66, 6.69], [1.32, 7.58, 8.3], [9.75, 8.53, 10.62], [7.37, 9.84, 0.97], [11.08, 3.4, 6.73], [2.86, 2.22, 0.98], [1.16, 1.12, 8.63], [9.64, 1.84, 1.3], [2.39, 5.69, 11.52], [4.09, 10.91, 1.2], [0.19, 4.05, 2.24], [0.73, 1.44, 4.43], [10.81, 5.22, 9.84], [4.53, 4.19, 3.14], [3.56, 9.71, 9.93], [1.82, 9.17, 4.12], [4.26, 7.3, 2.06], [6.7, 10.16, 7.41]]}}, "density": {"method": "The volume that VASP's r²SCAN+rVV10 gave after the learned potential's quench.", "known_error": "It was 4% from the measured density (root mean square) in 45 oxide glasses and dense films.", "g_per_cm3": 5.4}, "thermal_conductivity": {"method": "Calculated by the harmonic theory of Allen and Feldman, in r²SCAN+rVV10 without spin, by our plane-wave PAW DFT code. That relaxed the cell's atoms again at its volume, to 0.003 eV/Å, and found its force constants by perturbation theory, at 500 eV and Γ. They were interpolated to 4×4×4 wavevectors, with the long-ranged forces of the Born charges. A mode's diffusivity sums its couplings to the others by the heat flux, and we gave that sum's delta function a Gaussian's standard deviation of 0.88 meV, which is four spacings of the lower half of the modes. The modes have Bose–Einstein statistics, and the structure is frozen at every temperature. Anharmonicity, the long free paths of sound waves, any electrons' heat and a film's interfaces are left out.", "known_error": "It usually reads low, and it failed its check on films. For about 55 bulk oxide glasses at room temperature, it gave a median 0.8 of the measured value, and 0.65 to 1.1 for eight in ten. About a quarter of those were measured as diffusivities, which we multiplied by our own heat capacities. For 19 oxide and nitride films the median was 0.8 too, but that range was 0.5 to 1.6, and it predicted the changes between one laboratory's films no better than assuming none. In–Zn and In–Ga–Zn oxides read 0.45 to 0.75, and no oxide of Hf or Zr could be checked. Other temperatures are nearly unchecked, and the cold values can be much lower still, as Si₃N₄'s was at 100 K.", "at_300_k_w_per_m_k": 0.452, "along_x_y_and_z_at_300_k_w_per_m_k": [0.496, 0.461, 0.397], "by_temperature_w_per_m_k": {"100 K": 0.271, "150 K": 0.341, "200 K": 0.39, "250 K": 0.426, "300 K": 0.452, "400 K": 0.485, "500 K": 0.504, "600 K": 0.515}}, "dielectric_response": {"method": "Perturbation theory in r²SCAN+rVV10 by our DFT code, on a shifted 2×2×2 mesh, with the ions' part from the harmonic modes at Γ. One soft mode can dominate that part in a cell.", "known_error": "These weren't themselves checked against measurements. In 356 oxide cells both constants were a median 2% above those of a method in VASP, whose static constant erred by about 25% against measured oxides. That one was 1.6 to 1.8 times too high for five of nine films with much La or Zr, and only 0.4 to 0.6 of the four highest measured constants, those of Nb₂O₅, SrTa₂O₆, LaLuO₃ and a bismuth borate.", "electronic_dielectric_constant": 4.29, "static_dielectric_constant": 21.2, "mean_born_charges_e": {"Ba": 2.85, "O": -2.15, "Te": 4.24}}, "run_times": ["r²SCAN+rVV10 relaxation, perturbation theory with a field and Allen–Feldman sums in our DFT code (99 atoms): 756 s on 16 vCPUs (AMD EPYC)."]}